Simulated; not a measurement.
{"formula": "C18H16ClN2OP", "space_group": "P-1", "property": "effective masses", "method": {"name": "r²SCAN+rVV10 without spin–orbit coupling or phonons, as the bare bands' conductivity masses, averaged over each edge's carriers at 300 K", "program": "The DFT code and BoltzTraP2 26.3.1"}, "notes": ["A carrier's mass is the harmonic mean over directions.", "The distance to the next band is the least at one k-point, among the states within 0.1 eV of the edge.", "A density-of-states mass gives the effective density of states at 300 K, and can lie under the conductivity mass where a band isn't parabolic.", "Values are capped at 50 mₑ. A heavier mass is only rough, and the interpolation's noise can make it far too light.", "Coordinates of k are in the reciprocal axes of the conventional cell.", "The remaining notes are on the crystal's structure and ground state.", "In a crystal of molecules, the gap in r²SCAN+rVV10 was typically 35 to 45% narrower than by G₀W₀ in our tests."], "structure": {"cell": {"a": 8.351, "b": 8.977, "c": 12.208, "alpha": 105.65, "beta": 101, "gamma": 107.52}, "sites": [["C", "2i", 0.0261, 0.1636, 0.2033], ["C", "2i", 0.0112, 0.2042, 0.015], ["C", "2i", 0.0707, 0.8314, 0.9009], ["C", "2i", 0.1503, 0.2431, 0.7328], ["C", "2i", 0.2045, 0.1941, 0.2241], ["C", "2i", 0.1892, 0.2341, 0.0348], ["C", "2i", 0.1879, 0.1669, 0.631], ["C", "2i", 0.224, 0.6917, 0.3522], ["C", "2i", 0.2268, 0.6162, 0.2371], ["C", "2i", 0.2392, 0.4129, 0.7952], ["C", "2i", 0.2867, 0.2299, 0.1398], ["C", "2i", 0.3028, 0.8626, 0.4053], ["C", "2i", 0.3149, 0.7144, 0.182], ["C", "2i", 0.3127, 0.2602, 0.5899], ["C", "2i", 0.3662, 0.5067, 0.7554], ["C", "2i", 0.3982, 0.888, 0.2442], ["C", "2i", 0.4017, 0.4299, 0.652], ["C", "2i", 0.4161, 0.8361, 0.748], ["H", "2i", 0.065, 0.7927, 0.0663], ["H", "2i", 0.037, 0.8646, 0.7309], ["H", "2i", 0.0513, 0.1701, 0.7635], ["H", "2i", 0.1197, 0.0338, 0.5835], ["H", "2i", 0.2098, 0.8547, 0.9182], ["H", "2i", 0.1623, 0.4827, 0.193], ["H", "2i", 0.2117, 0.474, 0.875], ["H", "2i", 0.2776, 0.1866, 0.3047], ["H", "2i", 0.2539, 0.2587, 0.9691], ["H", "2i", 0.3009, 0.9238, 0.4945], ["H", "2i", 0.3246, 0.662, 0.0936], ["H", "2i", 0.2727, 0.7966, 0.7278], ["H", "2i", 0.3439, 0.2001, 0.5114], ["H", "2i", 0.4431, 0.7974, 0.6629], ["H", "2i", 0.4979, 0.4987, 0.3787], ["H", "2i", 0.4975, 0.93, 0.1103], ["P", "2i", 0.483, 0.7252, 0.8416], ["O", "2i", 0.4459, 0.7723, 0.9586], ["N", "2i", 0.387, 0.96, 0.3525], ["N", "2i", 0.4936, 0.9868, 0.1937], ["Cl", "2i", 0.1245, 0.5729, 0.429]], "relaxed_in": "r²SCAN+rVV10", "starting_structure": "a measured one from the Crystallography Open Database"}, "values": {"electron_mass_mₑ": 12, "electron_masses_by_direction_mₑ": {"at 11° from [110]": 6.5, "at 11° from [1−10]": 22, "at 13° from the normal to the ab plane": 23}, "electron_density_of_states_mass_mₑ": 12, "effective_density_of_conduction_states_at_300_K_per_cm3": 1e+21, "conduction_bottom_at": "near k = (0.2, −0.2, 0.36)", "distance_to_the_next_conduction_band_eV": 0.0, "hole_mass_mₑ": 12, "hole_masses_by_direction_mₑ": {"at 9° from [110]": 4.8, "at 16° from the normal to the ab plane": 23, "at 14° from [1−10]": "over 50"}, "hole_density_of_states_mass_mₑ": 9.5, "effective_density_of_valence_states_at_300_K_per_cm3": 7.4e+20, "valence_top_at": "zone-boundary point k = (0, 0, 0.5)", "distance_to_the_next_valence_band_eV": 0.0}, "ground_state": {"method": "r²SCAN+rVV10", "program": "dft", "energy_above_hull_meV_per_atom": 225, "magnetic_order": "none"}, "notes_on_the_results": {"notes": ["The valence band comes within 0.02 eV of its top at a point near k = (0.2, −0.2, 0.36) too.", "Holes, whose edge lies at the zone-boundary point k = (0, 0, 0.5): 4.85 mₑ at 9° from [110], 23.1 at 16° from the normal to the ab plane and 150 at 14° from [1−10], with a harmonic mean of 11.7. Their band comes within 0.02 eV of that edge at a point near k = (0.2, −0.2, 0.36), where the gap counts as direct. Their density-of-states mass, with all bands and valleys, is 9.51 mₑ. At the edge's own wavevector, the next band lies 0.07 eV lower. Among the states within 0.1 eV of the edge, that vertical distance falls to zero.", "The remaining notes are on the crystal's structure and ground state.", "Its volume ends 7% smaller than in the measured structure from which it began. The calculation leaves out thermal and zero-point expansion."], "on_the_method": {"known_error": "We have no test on crystals of molecules or on bands as narrow as its electrons' and holes', whose masses depend strongly on the functional, and whose real carriers often hop as small polarons."}}, "run_times": {"this_property": ["r²SCAN+rVV10 single point with band energies, 6 runs (78 atoms, 18 k-points): from 28 s (bands at 1 k-point) to 2.3 min (bands at 320 k-points) on 16 vCPUs, summing to 6.4 min.", "BoltzTraP2, band interpolation and Boltzmann transport (78 atoms, 8 bands, 305 irreducible k-points): 4 s on 4 vCPUs (Intel Xeon).", "Together these used 1.7 vCPU-hours."]}}